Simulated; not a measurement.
{"formula": "CoMn5(PO4)6", "space_group": "P1", "property": "orbital make-up of the electronic states", "method": {"name": "r²SCAN+U (U = 2.3 eV on Co and 1.7 eV on Mn), with Löwdin's projections of the states", "program": "our DFT code", "known_error": "In our tests on eleven compounds of Cr to Ni, VASP's U, which acts on other orbitals than our DFT code's, gave the d states 1 to 9 points more of the valence edge, in one made the lowest empty state another band's, and moved the d states' centre up by up to 0.4 eV and the anion's p down by up to 0.6 in the five where those were compared, while another choice of orbitals often changes a share by 10 to 60% of itself."}, "notes": ["Our DFT code projects the states on free atoms' orbitals, made orthogonal by Löwdin's method, and our own script averages over energy, so counts and shares are approximate.", "A shell's centre is the mean energy of the middle 80% of its filled states, over all its element's atoms, and its marks are the means around their 10% and 90% points. Its count includes its share of the bonds, so a formally empty shell has one too.", "What a shell has below the lowest energy that is counted, as in the 2s bands of N, O and F, is left out, so its count can be short.", "Energies are from the valence-band top, and states are counted down to −12 eV. A shell may have gaps between its marks, so its centre is a mean and needn't be a level. Weight in a distant band can pull a mark far out, and the centre too.", "The U lowers the filled states of the shell that it acts on and raises the empty ones, so these figures depend on its size.", "The shares of the highest filled and the lowest empty state are means over any states that are degenerate with them. Those within 0.3 eV can differ, since a flatter band nearby can outweigh that state.", "The rest of the states lies in shells that aren't named, such as most elements' outer s, or in no orbital, as between the atoms. Most metals' empty p shells aren't projected on, so their neighbours' counts and shares take in part of that weight.", "The remaining notes are on the crystal's structure and ground state.", "In our tests on oxides, the gap in r²SCAN with a U missed measured ones by 0.5 eV on average, and was about as often too wide as too narrow.", "r²SCAN+U can choose the wrong magnetic order, or give one to a crystal that really has none.", "With a U, an order of the d orbitals can distort a crystal far more than it really does."], "caution": "The crystal's structure or ground state is in some doubt; see the notes after the results.", "values": {"filled_shells": {"Co 3d": {"electrons_per_atom": 6.7, "centre_eV": -5.46, "lower_mark_eV": -8.1, "upper_mark_eV": -1.9}, "Mn 3d": {"electrons_per_atom": 4.9, "centre_eV": -3.64, "lower_mark_eV": -7.0, "upper_mark_eV": -0.9}, "P 3p": {"electrons_per_atom": 1.0, "centre_eV": -5.98, "lower_mark_eV": -7.7, "upper_mark_eV": -3.0}, "O 2p": {"electrons_per_atom": 5.1, "centre_eV": -3.82, "lower_mark_eV": -7.7, "upper_mark_eV": -1.3}}, "shares_within_0.3_eV_of_the_valence_band_top_percent": {"O 2p": 47, "Mn 3d": 45, "P 3p": 1, "the rest": 6}, "shares_within_0.3_eV_of_the_conduction_band_bottom_percent": {"Co 3d": 65, "O 2p": 18, "Mn 3d": 12, "P 3p": 1, "the rest": 4}, "shares_of_the_highest_filled_state_percent": {"O 2p": 51, "Mn 3d": 42, "P 3p": 1, "the rest": 6}, "shares_of_the_lowest_empty_state_percent": {"Mn 3d": 52, "O 2p": 21, "Co 3d": 14, "P 3p": 3, "the rest": 11}}, "structure": {"cell": {"a": 8.387, "b": 8.428, "c": 8.469, "alpha": 60.33, "beta": 60.34, "gamma": 89.55}, "sites": [["Co", "1a", 0, 0, 0], ["Mn", "1a", 0.3645, 0.7888, 0.4191], ["Mn", "1a", 0.4286, 0.1397, 0.7182], ["Mn", "1a", 0.5051, 0.501, 0.9963], ["Mn", "1a", 0.8637, 0.2847, 0.4247], ["Mn", "1a", 0.9378, 0.6453, 0.7103], ["P", "1a", 0.1787, 0.3894, 0.9304], ["P", "1a", 0.183, 0.6796, 0.2106], ["P", "1a", 0.1913, 0.1093, 0.4922], ["P", "1a", 0.6824, 0.8912, 0.5054], ["P", "1a", 0.6845, 0.6009, 0.2115], ["P", "1a", 0.6872, 0.1909, 0.9108], ["O", "1a", 0.0009, 0.1432, 0.5254], ["O", "1a", 0.002, 0.5199, 0.3272], ["O", "1a", 0.151, 0.5514, 0.7639], ["O", "1a", 0.1673, 0.6898, 0.3945], ["O", "1a", 0.1777, 0.9157, 0.5127], ["O", "1a", 0.1959, 0.8746, 0.0343], ["O", "1a", 0.2013, 0.2266, 0.8945], ["O", "1a", 0.2076, 0.089, 0.673], ["O", "1a", 0.3664, 0.4573, 0.9012], ["O", "1a", 0.3709, 0.2708, 0.2724], ["O", "1a", 0.3711, 0.6452, 0.0862], ["O", "1a", 0.4966, 0.8429, 0.5268], ["O", "1a", 0.4997, 0.6303, 0.3479], ["O", "1a", 0.5055, 0.032, 0.1139], ["O", "1a", 0.6742, 0.0593, 0.5381], ["O", "1a", 0.6765, 0.4017, 0.383], ["O", "1a", 0.6815, 0.2196, 0.7171], ["O", "1a", 0.69, 0.5812, 0.0352], ["O", "1a", 0.6906, 0.7233, 0.6953], ["O", "1a", 0.6955, 0.387, 0.8873], ["O", "1a", 0.8656, 0.9403, 0.2957], ["O", "1a", 0.8681, 0.7601, 0.0798], ["O", "1a", 0.8742, 0.1603, 0.8882], ["O", "1a", 0.9982, 0.3156, 0.1583]], "relaxed_in": "r²SCAN+U (U = 2.3 eV on Co and 1.7 eV on Mn)", "starting_structure": "a calculated one from the Materials Project"}, "ground_state": {"method": "r²SCAN+U", "program": "our DFT code", "energy_above_hull_meV_per_atom": 58, "magnetic_order": "ferrimagnetic", "kind_of_order_is_decided_in_this_method": false}, "notes_on_the_results": {"notes": ["The remaining notes are on the crystal's structure and ground state.", "The crystal's relaxation began in space group R3 with 36 atoms in the primitive cell, and didn't keep that symmetry.", "The electrons with a U may settle in several states, and this is the lowest that a search found in this cell."]}, "run_times": {"this_property": ["Our DFT code, r²SCAN+U single point with density of states (36 atoms, 5×5×5 k-mesh, 576-point k-mesh for the density of states, spin-polarised): 15 min on 16 vCPUs (AMD EPYC)."]}}